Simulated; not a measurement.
{"formula": "V12IrAl3", "space_group": "Pmmm", "property": "magnetic ground state among collinear orders", "method": {"name": "r²SCAN", "program": "dft", "known_error": "On metals of V to Ni other than oxides and halides in our tests, it told rightly whether a magnet has a net moment or is an antiferromagnet in 82 of 96, made strong magnets' net moments 14% too large on average, and gave moments to 13 of 22 that have no magnetic order. Its competing phases and elements may have used any of our builds. Put on one zero, their energies agreed within 0.13 meV per atom in nine of ten, but about one magnetic run in fifty ended in another state."}, "notes": ["The moments are spins alone, and a site's is that within a sphere whose radius is about 0.4 of its atom's shortest bond.", "A label such as V1 counts that element's sites, in the structure's order.", "The values with spin–orbit coupling rest on a further run, with no atom moved and the spins started along c. All the others leave it out.", "Plain r²SCAN's moments in the antiferromagnetic metals that we tested were about right where the measured ones are large, but 1 to 2 μB too high where those are about 2 μB or less. Plain r²SCAN also gives moments, small or large, to many metals that have no magnetic order."], "caution": "Some of these results are doubtful; see the notes after them.", "structure": {"cell": {"a": 4.769, "b": 4.752, "c": 9.585}, "sites": [["V", "2m", 0, 0.2517, 0], ["V", "2n", 0, 0.2439, 0.5], ["V", "2s", 0.5, 0, 0.1187], ["V", "2s", 0.5, 0, 0.3685], ["V", "4x", 0.2548, 0.5, 0.2471], ["Ir", "1f", 0.5, 0.5, 0], ["Al", "1h", 0.5, 0.5, 0.5], ["Al", "2q", 0, 0, 0.2501]], "relaxed_in": "r²SCAN", "starting_structure": "a calculated one from the Alexandria database"}, "values": {"magnetic_order": "antiferromagnetic", "kind_of_order_is_decided_in_this_method": false, "net_moment_μB_per_formula_unit": 0.0, "site_moments_μB": {"V1": [0.19, -0.19], "V2": [0.43, -0.43]}, "with_spin_orbit": {"sizes_of_spin_moments_μB": {"V": {"from": 0.0, "to": 0.43}}}, "without_it_on_the_same_k_points": {"sizes_of_spin_moments_μB": {"V": {"from": 0.0, "to": 0.43}}}, "list_of_orders": [{"order": "the ground state's order (spins opposed in all of the V2–V2 pairs at 2.32 Å)", "energy_meV_per_magnetic_atom": -1.8}, {"order": "no moments", "energy_meV_per_magnetic_atom": 0}]}, "ground_state": {"method": "r²SCAN", "program": "dft", "energy_above_hull_meV_per_atom": 66}, "notes_on_the_results": {"notes": ["By their coarse meshes of k-points, the list's energies can be several meV off.", "The magnetic order is undecided, since the lowest states are too close to rank with confidence. The values are for one of them. Spins are opposed in all of the V2–V2 pairs at 2.32 Å and in all at 2.43 Å. The spins form alternating (010) layers, 2.4 Å apart. DFT often gives a metal weak moments that the real one lacks, so this one's may not be real.", "This is the lowest state found from 15 collinear starts. The list's distances and energies, per magnetic atom, are from rougher runs with fewer k-points, on the structure relaxed from parallel spins. With the full k-points, and relaxed only where that promised a gain, this state lies 1.9 meV per magnetic atom below the state without moments. Relaxing this order promised next to no gain, so its structure is the one to which the parallel start relaxed. The atoms that count as magnetic here are 1/6 of the V."]}}